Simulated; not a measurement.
{"formula": "Rb3PdH5", "space_group": "P4/mbm", "property": "point defect", "of": {"defect": "Na on Rb's site", "site": ["Rb", "4h", 0.1841, 0.6841, 0.5]}, "method": {"name": "HSE06 supercell at one k-point, with the atoms held where r²SCAN left them after a search in PBEsol, and corrected for its size", "program": "VASP 6.6.1, with our DFT code for the band gap and the permittivities, and pydefect 0.10.1 for the correction"}, "notes": ["An electron that might trap itself beside it wasn't sought. This Na has no valence electron left to give once the defect's charge is 0, so at +2 the further holes are on the host's atoms. Only the nearest neighbours are listed, so longer bonds may be left out.", "In such a compound of Pd, HSE06's gap may be too wide as well as too narrow, and the levels' depths err with it.", "The remaining notes are on the crystal's structure and ground state.", "The gap in r²SCAN is typically 20 to 30% too narrow, by our tests."], "values": {"host_band_gap_eV": 3.8, "stable_charges": [2, 0], "transition_levels": [{"charges": "+2/0", "above_valence_band_eV": 1.37, "below_conduction_band_eV": 2.44}]}, "structure": {"cell": {"a": 7.727, "c": 6.024}, "sites": [["Rb", "2a", 0, 0, 0], ["Rb", "4h", 0.1841, 0.6841, 0.5], ["Pd", "2d", 0, 0.5, 0], ["H", "2b", 0, 0, 0.5], ["H", "8k", 0.3922, 0.8922, 0.1911]], "relaxed_in": "r²SCAN", "starting_structure": "a measured one, of the deuterated compound, from the Crystallography Open Database"}, "ground_state": {"method": "r²SCAN", "program": "our DFT code", "energy_above_hull_meV_per_atom": 0, "magnetic_order": "none"}, "notes_on_the_results": {"notes": ["Charges from +2 to −2 were calculated, in a supercell of 54 atoms whose images lie 9.8 Å apart. There, at one mean-value k-point, away from Γ, VASP relaxed 19 defect structures with PBEsol, and then, with r²SCAN, the best at each charge that the defect held. A relaxation stops, often at its first step in the second functional, once it is predicted to gain under 4 meV more in the first or 8 meV in the second, and that gain is counted. One that runs out of steps may have up to 50 meV left. The size correction (after Kumagai and Oba) uses a static permittivity of 7.9 to 8.9 by axis. Of two sites it is on the one that is lowest at a charge of 0, by 0.31 eV in PBEsol. Its other charges were started only there, and on another site its levels may differ.", "VASP then ran HSE06 on five of the defect's structures and on the perfect cell, with the atoms held. Those are the states that were stable in r²SCAN or might become so, and the hybrid hasn't tested any other charge. The valence-band top is the perfect cell's highest level, moved by r²SCAN's step from its k-point to the true top, and the gap of 3.8 eV is HSE06's by our DFT code.", "As the Fermi level rises through the gap, the defect's charge goes from +2 to 0. (+2/0) lies 1.37 eV above the valence-band top and 2.44 eV below the conduction-band bottom. It takes more than one electron at once (negative U), and there the charge +1 lies 1.15 eV higher. No negative state was found to be stable in the gap (though −1 misses by under 0.01 eV).", "Counting from the valence-band top, the study from r²SCAN's energies, in the same gap, has (+2/0) at 1.27 eV.", "At a charge of 0, it has 8 H at 2.48 to 3.13 Å, where Rb had 8 H at 2.83 to 2.98 Å. At a charge of +2, it has 5 H at 2.23 to 2.42 Å, where Rb had 8 H at 2.83 to 2.98 Å (of which 3 H are now 3.09 to 3.30 Å away), and lies 0.6 Å off the site, and one H atom has moved 3.3 Å off its site."], "on_the_method": {"known_error": "This sort of defect wasn't checked systematically, but donors' levels deeper than 0.1 eV were 0.3 eV from measured ones on average, and anion vacancies' 0.5 eV."}}, "run_times": {"this_property": ["Our DFT code, r²SCAN single point (18 atoms, 36 k-points): 14 s on 4 vCPUs (Intel Xeon).", "Our DFT code, HSE06 single point with band energies (18 atoms, 3×3×3 k-mesh, bands at 2 k-points): 23 s on 16 vCPUs (AMD EPYC).", "Our DFT code, r²SCAN single point with band energies (18 atoms, 54 k-points, bands at 4 k-points): 17 s on 4 vCPUs (Intel Xeon).", "Our DFT code, r²SCAN DFPT Γ-point phonons, permittivity and Born charges with their ground state (18 atoms, 36 k-points, further k-points of its own for the field's response): 17 s on 16 vCPUs (AMD EPYC).", "pydefect, finite-size charge corrections, 26 runs: 2 to 4 s each on 4 vCPUs (AMD EPYC), summing to 57 s.", "Its runs, timed or not, include those on the perfect crystal, and the semilocal search for the defect's structures."]}}